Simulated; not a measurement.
{"material": "amorphous HfAl₂O₅", "defect": "Y in place of Hf", "method": "These results are calculated by density functional theory, in the hybrid HSE06 unless a key names another functional. The film is modelled by 6 periodic cells, with no surface, which were chosen from 8 for a low energy and a wide gap. First the learned potential PET-MAD-S 1.6 quenched them from the melt at about 70 K/ps, with springs to keep hot anions from pairing. r²SCAN then aged each by keeping whichever of over 100 local disturbances lowered it, and r²SCAN+rVV10 relaxed it to zero stress. Plain r²SCAN then relaxed its atoms once more. Each site is a random Hf atom of a cell. The film only relaxes about the defect, and isn't melted or annealed with it, so an impurity that was there during growth may be bonded otherwise. Our plane-wave PAW DFT code relaxed each charge at fixed volume and spin, first in r²SCAN (500 eV) from distorted starts and from the neighbouring charges' structures, and then in HSE06 (450 eV) from the best of those, at the k-point (¼, ¼, ¼), with Γ too for the band edges. Spin–orbit coupling and zero-point motion are left out. Charged cells have Kumagai and Oba's correction, and vertical levels that of Gake et al., both in our own code, with the film's dielectric constants from perturbation theory in r²SCAN, at Γ in one to three of its cells.", "known_error": "In our tests, mostly on vacancies, H and main-group guests in oxides and nitrides, a site's thermodynamic level in HSE06 moved by 0.05 eV in VASP at the same structures (root mean square), by 0.2 in a cell four times as large, and by 0.2 with 60% more starts, which moved a mean of six sites by 0.1. Most hardly moved, and a few by 1 eV or more. Those starts moved HSE06's vertical levels by 0.4 eV, and formation energies in both HSE06 and r²SCAN by 0.2, apart from two sites in Si₃N₄. Where we compared them, HSE06's gaps of such cells lay from about 1.5 eV under measured ones (SiO₂ and AlN) to about 1 over (Nb₂O₅), so whether a level near an edge is in a real film's gap isn't settled.", "check_against_measurements": "In HSE06, eleven vertical levels in amorphous oxides were 0.9 eV from measured absorption, photoemission and detrapping energies (root mean square), which misses our bar of 0.6, though an absorption also has the attraction that these leave out. The error in a change was 1.2 eV, against 2.1 for predicting none. HSE06's thermodynamic levels in two silicate glasses failed against redox potentials in melts: under 80% of pairs were in order, and changes were worse than predicting none. A melt compensates each charge and these cells don't, and the errors follow the defect's charge, by about 1 eV for each unit.", "definitions": "A level is the Fermi level at which two relaxed charges are equal in energy, whatever barrier lies between them. A vertical level keeps the atoms of its first charge, and has no attraction between electron and hole. Each method's edges are its own highest filled and lowest empty levels of the same cell with nothing added. They can be tail states, and they and the film's own traps can lie on the miscoordinated atoms that a fast quench leaves. U is the level at which a charge gains an electron less that at which it loses one. It is given only at sites where every carrier is on or beside the defect, and the spin on the Y changes in both steps with no bond between anions made or broken, so its mean needn't be the difference of the mean levels. A carrier counts as spread if under about half of it lies in a sphere of 15 atoms' volume. So small a cell can't hold a shallow, hydrogen-like state. A state with no unpaired electron is spin-restricted. Each method has its own state of each charge, which is the lowest that it found, except that one with a spread carrier has to be 0.7 eV lower to count, and one with a carrier trapped elsewhere 0.5 eV. Charges that weren't tried can be lower, as the film itself can trap further carriers. A bond is any contact within 0.45 Å of the covalent radii's sum that no third atom bridges at over 80°. Formation energies have the Fermi level at the method's own valence edge, and exchange atoms with hcp Y and hcp Hf. They leave out what the glass itself gained, where undoing the defect shows a gain. If the Y held all the change, its formal valence would be the charge plus 4. An atom's spin or share is that in its Voronoi cell.", "charges_tried": ["0", "−1"], "site": "2 of 6", "place_angstrom": [8.53, -0.19, 9.1], "bonds_of_the_Hf_that_was_there_in_r2scan": "O at 1.98, O at 2.08, O at 2.12, O at 2.12, O at 2.15, O at 2.20, O at 2.45 Å", "the_host_cells_atoms_by_number_of_bonds_in_r2scan": {"Al": {"4": 13, "5": 8, "6": 7}, "Hf": {"6": 6, "7": 7, "8": 1}, "O": {"2": 2, "3": 49, "4": 19}}, "structure_before_relaxing_made_from_the_r2scan_host": {"lattice_angstrom": [[10.732, -0.236, -0.228], [-0.23, 10.615, 0.02], [-0.227, 0.023, 10.949]], "positions_angstrom": {"Al1": [4.7, 9.43, 9.65], "Al2": [2.92, 1.14, 8.83], "Al3": [5.49, 3.4, 0.52], "Al4": [5.31, 6.59, 3.25], "Al5": [2.24, 4.52, 8.93], "Al6": [5.73, 9.26, 7.14], "Al7": [6.22, 8.2, 0.74], "Al8": [2.58, 7.55, 4.81], "Al9": [5.25, 9.54, 4.17], "Al10": [9.05, 7.23, 0.06], "Al11": [7.95, 2.32, 3.15], "Al12": [4.5, 2.11, 3.25], "Al13": [7.86, 7.38, 3.32], "Al14": [5.04, 6.18, 6.59], "Al15": [5.91, 1.43, 9.15], "Al16": [9.43, 2.27, 7.7], "Al17": [-0.6, 1.37, 5.15], "Al18": [4.65, 0.27, 1.13], "Al19": [2.67, 4.89, 3.55], "Al20": [5.08, 3.78, 8.22], "Al21": [10.55, 3.86, 3.59], "Al22": [0.62, 2.43, 10.45], "Al23": [8.09, 4.91, 1.52], "Al24": [1.06, 1.83, 2.57], "Al25": [8.66, 4.99, 9.36], "Al26": [5.43, 4.01, 4.84], "Al27": [6.66, 6.83, 8.88], "Al28": [0.74, 5.28, 6.14], "Hf29": [0.55, 10.45, 7.16], "Hf30": [2.9, 3.01, 6.3], "Hf31": [6.69, 1.67, 5.87], "Hf32": [3.79, 6.57, 0.07], "Hf33": [2.6, 7.97, 8.03], "Hf34": [10.46, 7.96, 4.89], "Hf35": [9.47, 9.7, 1.72], "Hf36": [1.23, 9.52, 10.48], "Hf37": [2.37, 10.08, 3.18], "Hf38": [0.43, 5.35, 0.76], "Hf39": [8.85, 2.06, 0.38], "Hf40": [9.8, 7.6, 8.19], "Hf41": [8.47, 5.2, 6.17], "O42": [7.37, 1.32, 10.04], "O43": [5.61, 3.12, 9.79], "O44": [8.56, 1.0, 2.12], "O45": [9.34, 3.96, -0.15], "O46": [6.26, 10.12, 8.63], "O47": [1.96, 6.53, 0.77], "O48": [9.52, 6.05, 1.44], "O49": [4.96, 7.33, 1.59], "O50": [9.13, 8.64, 3.42], "O51": [10.24, 9.81, 8.72], "O52": [1.07, 6.51, 4.94], "O53": [5.51, 7.72, 10.0], "O54": [2.69, 1.59, 3.19], "O55": [4.2, 3.96, 3.42], "O56": [10.38, 6.22, 6.79], "O57": [1.9, 4.11, 4.96], "O58": [4.45, 4.78, 0.48], "O59": [4.18, 9.16, 7.9], "O60": [0.35, -0.11, 5.1], "O61": [10.02, 4.21, 5.24], "O62": [8.95, 3.92, 7.9], "O63": [4.89, 0.15, 2.99], "O64": [1.16, 4.1, 10.24], "O65": [5.64, 5.45, 8.22], "O66": [8.44, 1.53, 4.71], "O67": [5.61, 9.82, 0.44], "O68": [3.46, 6.46, 3.61], "O69": [-0.24, 8.7, 0.62], "O70": [7.01, 5.95, 2.56], "O71": [1.09, 4.65, 2.64], "O72": [3.33, 3.12, 8.55], "O73": [2.4, 1.25, 7.08], "O74": [1.44, 8.68, 6.45], "O75": [8.18, 8.29, 9.41], "O76": [8.15, 6.2, 7.97], "O77": [7.16, 3.35, 1.19], "O78": [6.3, 2.51, 3.73], "O79": [7.91, 8.2, 1.21], "O80": [7.03, 3.76, 5.82], "O81": [9.57, 8.8, 6.56], "O82": [0.73, 0.12, 2.37], "O83": [0.29, 2.5, 1.15], "O84": [4.73, 2.02, 1.36], "O85": [9.45, 0.06, -0.01], "O86": [5.92, 10.25, 5.67], "O87": [3.42, 6.95, 6.39], "O88": [2.99, 6.09, 9.05], "O89": [5.65, 2.14, 7.56], "O90": [9.93, 6.18, 9.88], "O91": [-0.16, 1.77, 6.82], "O92": [1.49, 4.33, 7.38], "O93": [4.53, 2.18, 5.2], "O94": [6.24, 8.18, 3.67], "O95": [9.89, 1.83, 9.33], "O96": [4.4, 0.63, 9.7], "O97": [8.98, 3.76, 2.75], "O98": [2.82, 10.04, 1.22], "O99": [1.99, 10.06, 8.61], "O100": [8.11, 1.12, 7.39], "O101": [6.15, 7.59, 7.14], "O102": [7.46, 5.95, 10.43], "O103": [1.76, 1.18, 10.21], "O104": [3.13, 8.56, 10.18], "O105": [1.31, 8.53, 3.74], "O106": [0.9, 7.92, 9.18], "O107": [0.13, 2.37, 3.92], "O108": [3.63, 9.02, 4.52], "O109": [5.69, 5.81, 4.9], "O110": [8.69, 6.62, 4.74], "O111": [4.43, 4.34, 6.48], "Y112": [8.53, -0.19, 9.1]}}, "gap_in_hse06_ev": 5.89, "gap_in_r2scan_ev": 4.81, "levels": [{"charges": "0/−1", "above_valence_edge_in_hse06_ev": 0.85, "below_conduction_edge_in_hse06_ev": 5.03, "above_valence_edge_in_r2scan_ev": 0.26, "notes_on_hse06": ["Here the spin changes on the atoms beside the Y, and hardly on the Y itself."]}], "vertical_levels": [{"from_charge": "0", "to_charge": "−1", "above_valence_edge_in_hse06_ev": 2.85, "below_conduction_edge_in_hse06_ev": 3.04}], "states_in_hse06": [{"charge": "0", "unpaired_electrons": 1, "carriers": "on or beside the defect", "lowest_of_the_charges_tried_at_fermi_levels": "below 0.85 eV", "formation_energy_in_r2scan_ev": 2.46, "bonds_of_the_added_Y": "O at 2.08, O at 2.15, O at 2.21, O at 2.25, O at 2.38, O at 2.46, O at 2.50 Å", "atoms_with_most_spin": [{"atom": "O42", "spin": 0.61, "from_the_added_atom_angstrom": 2.5, "bonds": "Al at 1.80, Hf at 2.00, Y at 2.50 Å"}, {"atom": "O85", "spin": 0.25, "from_the_added_atom_angstrom": 2.1, "bonds": "Hf at 2.00, Y at 2.08, Hf at 2.11 Å"}, {"atom": "O43", "spin": 0.12, "from_the_added_atom_angstrom": 4.3, "bonds": "Al at 1.78, Al at 1.80, Al at 1.87 Å"}], "other_minima": [{"uncorrected_energy_over_this_in_hse06_ev": -0.08, "unpaired_electrons": 1, "carriers": "some trapped elsewhere in the film"}], "unpaired_electrons_tried_in_either_method": [1], "starts": {"HSE06": 4, "r²SCAN": 9}, "largest_force_ev_per_angstrom": 0.037, "relaxed_positions_of_atoms_that_moved_over_0.15_angstrom": {"Al3": [5.57, 3.34, 0.37], "Al15": [6.0, 1.32, 8.92], "Al16": [9.28, 2.3, 7.8], "Hf31": [6.54, 1.72, 5.84], "O42": [7.17, 1.3, 10.3], "O43": [5.86, 3.05, 9.64], "O51": [10.39, 9.7, 8.81], "O58": [4.54, 4.71, 0.23], "O73": [2.28, 1.34, 7.14], "O75": [8.19, 8.14, 9.43], "O85": [9.1, 0.04, 0.06], "O89": [5.31, 2.06, 7.45], "O91": [-0.41, 1.61, 6.96], "O100": [7.74, 1.45, 7.57], "Y112": [8.58, -0.28, 8.98]}}, {"charge": "−1", "unpaired_electrons": 0, "lowest_of_the_charges_tried_at_fermi_levels": "above 0.85 eV", "formation_energy_in_r2scan_ev": 2.72, "correction_included_in_hse06_ev": 0.21, "bonds_of_the_added_Y": "O at 2.14, O at 2.19, O at 2.22, O at 2.23, O at 2.27, O at 2.36, O at 2.51 Å", "unpaired_electrons_tried_in_either_method": [0], "starts": {"HSE06": 2, "r²SCAN": 7}, "largest_force_ev_per_angstrom": 0.012, "relaxed_positions_of_atoms_that_moved_over_0.15_angstrom": {"O51": [10.37, 9.69, 8.76], "O85": [9.63, 0.15, 0.05], "O100": [8.0, 1.29, 7.36]}}]}